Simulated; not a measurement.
{"step": "CH3CH(CH3)CH(CH3)CH3* → CH3CH(CH3)C(CH3)CH3* + H*", "face": "RuAl(110)", "about": "Part of a network of reactions for the thermal atomic layer deposition of RuAl on itself. The slab was cut from the crystal at rev-vdW-DF2's lattice (a = 2.993 Å), and is 6.3 Å thick, with its lowest 50% of atoms held and Al and Ru outermost. In rev-vdW-DF2 its surface energy is 42% above that of the lowest face that was tried, (100), at chemical potentials midway between those of the film's equilibria with its two neighbouring solids. In rev-vdW-DF2's tests of this slab with Cl, CO and an adatom, a finer k-mesh than the energies' moved an energy of adsorption by up to 0.007 eV (0.4%), a wider cell (where the site was the same) by 0.01 eV (0.6%), and more held layers by 0.05 eV (2.7%), where the percentages are of those energies' mean size. The clean slab has no moment in rev-vdW-DF2, but r²SCAN+rVV10 has a magnetic state that is 1 meV an atom lower, which isn't used.", "method": "Plane-wave PAW DFT in our DFT code. rev-vdW-DF2 made the structures and vibrations, from starts that learned potentials proposed, and r²SCAN+rVV10, optB88-vdW and RPBE are single points on those structures. optB88-vdW is close kin to rev-vdW-DF2, so their agreement shows little, and RPBE has no dispersion, so it binds large fragments too weakly. A star marks what is adsorbed. Each fragment is alone in its cell on a clean face, where a film that grows is crowded and rough. Energies are electronic, with no zero-point energy unless they say so. The slab is Al32Ru32, with its lowest 32 atoms held, in a cell of 1.01 nm² by 25 Å, with a dipole correction. Its k-mesh is 2×2 shifted for structures and 3×3 for energies, which are extrapolated from a Gaussian smearing of 0.2 eV. Each energy had a search for lower electronic states. rev-vdW-DF2's also tested for a magnet, and the other methods have spin only where it found one. Wavenumbers are with the slab held still, so by the reduced mass the stretch of a bond to one of its atoms is too low, by up to about half where that atom is much the lighter. Reactants and products are each at their lowest found, and apart, from runs that aren't among those timed here. Free molecules and solids were relaxed in rev-vdW-DF2 too, in cells and meshes of their own, and each method has one cutoff for them and the slab. Atoms count as bonded within 1.22 times the sum of their covalent radii plus 0.1 Å, and hollows of different stacking aren't told apart.", "search": "The learned potential PET-MAD began 18 scans and 40 guesses with the bonds half made, and refined the lowest, which it also tried at 24 other places. Another learned potential climbed from 32 copies of the lowest tops. DFT tried 4 of the lowest paths, and a lower one may exist. Moves between sites and conformers are taken to be faster than the step. One calculator jumped between all these structures, which is the likely cause of any warning on its trajectory's energy.", "known_errors": ["Against 15 barriers of small molecules on Ru, Rh, Ir and NiAl, derived from measurements (three are those of functionals that match molecular beams, one of them RPBE), the mean absolute error was 0.41 eV (46% of the mean size) in rev-vdW-DF2, 0.50 (55%) in r²SCAN+rVV10, 0.35 (39%) in optB88-vdW and 0.16 (18%) in RPBE. On average rev-vdW-DF2 put the 7 from the gas 0.56 eV (77%) too low, the 5 splittings on the surface 0.29 eV (31%) too low and the 3 recombinations 0.28 eV (22%) too high. In rev-vdW-DF2, 29 differences between them of over 0.2 eV (0.87 on average) were 58% off, and 86% had the right sign. So rev-vdW-DF2 missed our pass mark (0.2 eV and 25%, with differences under 50% off and 85% right in sign). RPBE met it. Trends between faces are barely tested. No measured case had a halogen, a precursor or a large ligand, or was on Mo or a silicide.", "A random 162 steps were searched again on PET-MAD alone, about three times as hard and from another seed. In rev-vdW-DF2 its top was over 0.1 eV lower (about 14% of a typical barrier) in 24, and that much higher in 11. Only 10 of the lower ones were converged saddles that lead to the products, and those were at most 0.5 eV lower.", "As a test of the program alone, VASP made r²SCAN+rVV10 single points on the same structures for 1099 steps of smaller fragments without spin. Its barriers differed from our DFT code's by a mean 0.004 eV (0.6% of their mean size), and by at most 0.03."], "outcome": "The top is a saddle that was converged on DFT's forces, with a negative curvature along its mode. DFT relaxations from its two sides gave the structures before and after it. Those could stop at 0.05 eV/Å, so either may be a shelf and no true minimum.", "top_above_the_reactants_eV": {"rev-vdW-DF2": 0.97, "r²SCAN+rVV10": 0.96, "optB88-vdW": 1.07, "RPBE": 1.27, "range": "0.31 eV, 29% of their mean size (0.11 eV without RPBE)"}, "top_above_the_free_molecule_eV": {"rev-vdW-DF2": 0.19, "r²SCAN+rVV10": 0.08, "optB88-vdW": 0.2, "RPBE": 1.51, "range": "1.43 eV, 289% of their mean size (0.12 eV without RPBE)", "signs": "agree"}, "reaction_energy_eV": {"rev-vdW-DF2": 0.24, "r²SCAN+rVV10": 0.04, "optB88-vdW": 0.42, "RPBE": 0.76, "range": "0.72 eV, 197% of their mean size (0.38 eV without RPBE)", "signs": "agree"}, "rates": {"about": "By transition-state theory, at kT/h over the highest in free energy of the top and the two sides, with no tunnelling, diffusion or count of equivalent paths. Where two fragments meet, a constant is per site, and is to be multiplied by both coverages. The adsorbate's atoms vibrate harmonically on a rigid slab, with imaginary modes and those under 50 cm⁻¹ raised to that, which understates the entropy of what is loosely bound.", "°C": [200, 300, 400], "forward": {"rev-vdW-DF2_zero_point_change_to_the_top_eV": -0.15, "rev-vdW-DF2_prefactor_over_the_top_at_300_°C_per_s": "2.4e+12", "log10_rate_constant_per_s": {"rev-vdW-DF2": [3.6, 5.2, 6.3], "r²SCAN+rVV10": [3.6, 5.2, 6.3], "optB88-vdW": [2.5, 4.3, 5.5], "RPBE": [0.4, 2.5, 4.0], "range": [3.2, 2.7, 2.3], "range_without_RPBE": [1.1, 0.9, 0.8]}}, "backward": {"rev-vdW-DF2_zero_point_change_to_the_top_eV": 0.05, "rev-vdW-DF2_prefactor_over_the_top_at_300_°C_per_s": "4.1e+13", "log10_rate_constant_per_s": {"rev-vdW-DF2": [5.3, 6.8, 7.8], "r²SCAN+rVV10": [3.2, 5.1, 6.4], "optB88-vdW": [6.1, 7.5, 8.4], "RPBE": [7.6, 8.7, 9.5], "range": [4.4, 3.6, 3.1], "range_without_RPBE": [2.9, 2.4, 2.0]}}, "from_the_gas": {"about": "Of an ideal gas that is trapped at every collision, and then either leaves or takes this step, on 15 sites a nm².", "collisions_per_site_and_s_at_10_Pa": [8700.0, 7900.0, 7300.0], "log10_chance_per_collision": {"rev-vdW-DF2": [-4.8, -4.6, -4.4], "r²SCAN+rVV10": [-3.7, -3.7, -3.6], "optB88-vdW": [-5.0, -4.7, -4.5], "RPBE": [-18.9, -16.2, -14.3], "range": [15.2, 12.5, 10.7], "range_without_RPBE": [1.3, 1.0, 0.9]}}}, "in_rev-vdW-DF2": {"apart": {"CH3CH(CH3)CH(CH3)CH3*": "no bond to the slab", "CH3CH(CH3)C(CH3)CH3*": "C to 1 Ru (×2); H to 1 Ru", "H*": "H to 2 Ru"}, "along_the_path": {"before": {"eV_against_the_top_on_the_structures_mesh": -0.97, "parting_C5–H6_Å": 1.15, "bonded": "no bond to the slab"}, "top": {"eV_against_the_top_on_the_structures_mesh": 0.0, "parting_C5–H6_Å": 1.65, "bonded": "C to 1 Ru; H to 1 Ru"}, "after": {"eV_against_the_top_on_the_structures_mesh": -0.48, "parting_C5–H6_Å": 2.6, "bonded": "H to 1 Ru; C to 1 Ru; H to 1 Al and 2 Ru"}}, "at_the_top": {"bonds_to_the_slab_Å": {"C5–Ru(s)": [2.48], "H6–Ru(s)": [1.66]}, "own_bonds_Å": {"C1–C5": 1.53, "C5–C7": 1.53, "C5–C11": 1.56, "C11–C13": 1.53, "C11–C17": 1.54}, "bader_charge_e": -0.21, "bader_charges_e": {"C1": 0.02, "C5": -0.09, "C7": 0.01, "C11": 0.07, "C13": 0.01, "C17": 0.02}, "work_function_eV": {"clean": 4.91, "with_it": 4.22}, "d_band_centre_of_the_bonded_atoms_when_clean_eV": -0.83, "largest_move_of_a_slab_atom_Å": 0.16, "wavenumbers_cm-1": "902i 30 45 62 108 134 160 206 224 238 283 294 336 365 377 429 461 495 538 694 835 875 907 914 932 960 1020 1033 1080 1108 1147 1175 1281 1287 1326 1328 1350 1354 1364 1399 1412 1413 1431 1437 1448 1456 1879 2656 2843 2871 2883 2895 2946 2958 2965 2982 2986 3005 3018 3031", "structure_Å": "C1 0.00 0.00 2.92; H2 0.29 0.08 3.98; H3 -0.81 0.72 2.74; H4 0.88 0.32 2.33; C5 -0.41 -1.44 2.61; H6 -0.85 -2.37 1.31; C7 0.67 -2.38 3.12; H8 0.51 -3.44 2.84; H9 0.72 -2.34 4.22; H10 1.66 -2.09 2.74; C11 -1.80 -1.75 3.25; H12 -2.55 -1.14 2.69; C13 -2.24 -3.21 3.19; H14 -1.58 -3.86 3.79; H15 -2.22 -3.64 2.14; H16 -3.27 -3.33 3.54; C17 -1.90 -1.29 4.72; H18 -1.15 -1.80 5.35; H19 -1.76 -0.21 4.83; H20 -2.89 -1.55 5.12; Ru(s) -0.45 -1.28 0.13"}}, "notes": ["In RPBE the reactant lies above the free molecule at this structure, so that method's rates here mean little.", "No barrier was sought between the gas and its adsorbed state."], "run_times": ["a search for a fragment's poses with the learned potential PET-MAD (84 atoms): 545 s on 16 vCPUs (Intel Xeon).", "a search for a step's saddles with the learned potential PET-MAD (84 atoms): 972 s on 16 vCPUs (AMD EPYC).", "rev-vdW-DF2 search for a saddle and its ends in our DFT code, with the learned potential PET-MAD choosing the steps, 2 runs (84 atoms): 468 to 697 s each on 16 vCPUs (AMD EPYC, Intel Xeon).", "rev-vdW-DF2 relaxation of a slab in our DFT code (64 atoms): 22 s on 16 vCPUs (AMD EPYC).", "rev-vdW-DF2 single point on a slab in our DFT code, with a search for lower electronic states, 3 runs (64 to 84 atoms): 15 to 615 s each on 16 vCPUs (AMD EPYC, Intel Xeon).", "r²SCAN+rVV10 single point on a slab in our DFT code, with a search for lower electronic states, 2 runs (64 to 84 atoms): 98 to 202 s each on 16 vCPUs (AMD EPYC, Intel Xeon).", "optB88-vdW single point on a slab in our DFT code, with a search for lower electronic states, 2 runs (64 to 84 atoms): 29 to 85 s each on 16 vCPUs (AMD EPYC, Intel Xeon).", "RPBE single point on a slab in our DFT code, with a search for lower electronic states, 2 runs (64 to 84 atoms): 24 to 98 s each on 16 vCPUs (AMD EPYC, Intel Xeon).", "searches for saddles and their ends with a learned potential, and not DFT (84 atoms): 27 s on one shared H100.", "rev-vdW-DF2 force constants of an adsorbate by finite differences in our DFT code, 4 runs (84 atoms): 360 to 697 s each on 16 vCPUs (AMD EPYC, Intel Xeon)."]}